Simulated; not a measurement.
{"formula": "Na3SbF6", "space_group": "P2_1/c", "property": "Mössbauer parameters", "of": {"nucleus": "121Sb"}, "method": {"name": "r²SCAN", "program": "dft", "known_error": "In our tests its isomer shifts missed 16 measured ones by 0.5 mm/s on average, and its quadrupole couplings missed 83 measured ones of various elements, three of them Sb's, by 10% in the median."}, "notes": ["The parameters are for atoms at rest. Velocities are for the γ ray of 37.13 keV. The coupling is eQVzz, for the ground level's tabulated quadrupole moment Q of −543 mb (Stone, IAEA, INDC(NDS)-0833, 2021).", "The isomer shift is against InSb, from the density at the nucleus by a straight line that is fitted to the measured shifts of 16 sites. In our tests that line put InSb itself at +0.47 mm/s, and not at zero. How well it ranks similar crystals hasn't been tested.", "Spin–orbit coupling is left out, which can move the gradients at and beside Sb. In our tests it moved some heavy elements' by next to nothing, and Bi's in Bi₂Se₃ by over half.", "Where the asymmetry is near 1, the signs and Vzz's axis say little.", "The remaining notes are on the crystal's structure and ground state.", "The gap of a halide in r²SCAN is typically 25 to 35% too narrow, by our tests."], "values": {"sites": {"Sb": {"isomer_shift_mm_per_s": -12.45, "quadrupole_coupling_mm_per_s": -1.05, "Vzz_1e21_V_per_m2": 2.4, "asymmetry": 0.95, "Vzz_axis": "at 63° to its shortest bond (to F)"}}}, "structure": {"cell": {"a": 5.765, "b": 5.908, "c": 9.992, "beta": 123.22}, "sites": [["Na", "2a", 0, 0, 0], ["Na", "4e", 0.2141, 0.0557, 0.7276], ["Sb", "2d", 0.5, 0, 0.5], ["F", "4e", 0.1279, 0.1762, 0.4502], ["F", "4e", 0.2221, 0.7019, 0.4046], ["F", "4e", 0.4006, 0.0877, 0.2592]], "relaxed_in": "r²SCAN", "starting_structure": "a calculated one from the Alexandria database"}, "ground_state": {"method": "r²SCAN", "program": "dft", "energy_above_hull_meV_per_atom": 91, "magnetic_order": "none"}, "notes_on_the_results": {"notes": ["By Löwdin's projections, Sb's valence shell holds 1.90 s and 1.36 p electrons, of which the p orbital along the axis of Vzz holds 0.44 electrons, and the two across it 0.46 each on average. These counts move charge from anions to cations, so they compare only between sites with like neighbours, and to about 0.03 electron. In our tests an imbalance of under 0.2 electron followed the gradient poorly. In a few test crystals an s electron was worth about −19 mm/s of shift, and a p electron +1."]}, "run_times": {"this_property": ["r²SCAN single point with electric field gradients (20 atoms, 140 k-points): 4 s on 16 vCPUs (AMD EPYC).", "r²SCAN single point (20 atoms, 140 k-points): 13 s on 16 vCPUs (Intel Xeon).", "Together these used 4.5 vCPU-minutes."]}}